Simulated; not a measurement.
{"formula": "MnIrZn2", "space_group": "I4/mmm", "property": "magnetic ground state among collinear orders", "method": {"name": "r²SCAN", "program": "dft", "known_error": "On metals of V to Ni other than oxides and halides in our tests, it told rightly whether a magnet has a net moment or is an antiferromagnet in 82 of 96, made strong magnets' net moments 14% too large on average, and gave moments to 13 of 22 that have no magnetic order. Its competing phases and elements may have used any of our builds. Put on one zero, their energies agreed within 0.13 meV per atom in nine of ten, but about one magnetic run in fifty ended in another state."}, "notes": ["The moments are spins alone, and a site's is that within a sphere whose radius is about 0.4 of its atom's shortest bond.", "The values with spin–orbit coupling rest on a further run, with no atom moved and the spins started along c. All the others leave it out.", "Moments that are too large can reverse the polarisation's sign, as they do in iron.", "In our tests r²SCAN made most magnetic metals' net moments too large, a few by over half. A weak moment can be several times too large, and even a large one may not be real."], "caution": "Some of these results are doubtful; see the notes after them.", "structure": {"cell": {"a": 3.819, "c": 7.567}, "sites": [["Mn", "2a", 0, 0, 0], ["Ir", "2b", 0, 0, 0.5], ["Zn", "4d", 0, 0.5, 0.25]], "relaxed_in": "r²SCAN", "starting_structure": "a calculated one from the Alexandria database"}, "values": {"magnetic_order": "ferromagnetic", "kind_of_order_is_decided_in_this_method": true, "net_moment_μB_per_formula_unit": 4.24, "magnetisation_T": 0.89, "site_moments_μB": {"Mn": 3.9, "Ir": 0.32}, "spin_polarisation_at_fermi_level_percent": -8, "with_spin_orbit": {"sizes_of_spin_moments_μB": {"Mn": 3.88, "Ir": 0.31}, "net_spin_moment_μB_per_formula_unit": 4.19}, "without_it_on_the_same_k_points": {"sizes_of_spin_moments_μB": {"Mn": 3.9, "Ir": 0.32}, "net_spin_moment_μB_per_formula_unit": 4.22}, "list_of_orders": [{"order": "parallel spins", "energy_meV_per_magnetic_atom": 0}, {"order": "spins opposed in 1/4 of the Mn–Mn pairs at 3.82 Å and 1/4 at 4.64 Å", "energy_meV_per_magnetic_atom": 38}, {"order": "spins opposed in half of the Mn–Mn pairs at 3.82 Å and half at 4.64 Å", "energy_meV_per_magnetic_atom": 74}, {"order": "spins opposed in half of the Mn–Mn pairs at 3.82 Å and 3/4 at 4.64 Å", "energy_meV_per_magnetic_atom": 103}, {"order": "spins opposed in all of the Mn–Mn pairs at 3.82 Å and half at 4.64 Å", "energy_meV_per_magnetic_atom": 125}]}, "ground_state": {"method": "r²SCAN", "program": "dft", "energy_above_hull_meV_per_atom": 0}, "notes_on_the_results": {"notes": ["By their coarse meshes of k-points, the list's energies can be several meV off.", "The polarisation is averaged over about 0.1 eV, and is negative since it favours the minority spin.", "This is the lowest state found from seven collinear starts. The list's distances and energies, per Mn, are from rougher runs with fewer k-points, on the structure relaxed from parallel spins. With the two compared states relaxed and with the full k-points, the best other state of short period (spins opposed in half of the pairs at 3.82 Å and half at 4.64 Å) lies 61 meV per Mn higher. An order that turns over less often, as with two layers up and two down, or unevenly, as with one spin in four, lies closer to parallel spins, at +33 meV per Mn with the full k-points, but isn't counted as the best other state. The list leaves out further states, from +107 up."]}}